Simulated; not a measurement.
{"formula": "SrCaHfSnO6", "space_group": "F-43m", "property": "effective masses", "method": {"name": "r²SCAN without spin–orbit coupling or phonons, as the bare bands' conductivity masses, averaged over each edge's carriers at 300 K", "program": "The DFT code and BoltzTraP2 26.3.1", "known_error": "In our tests against HSE06 with spin–orbit coupling, r²SCAN's mean masses were 8% off for the electrons of 12 semiconductors and 13% off for the holes of nine, which were mostly too light."}, "notes": ["The distance to the next band is the least at one k-point, among the states within 0.1 eV of the edge.", "The remaining notes are on the crystal's structure and ground state.", "The gap in r²SCAN is typically 20 to 30% too narrow, by our tests."], "structure": {"cell": {"a": 8.136}, "sites": [["Sr", "4a", 0, 0, 0], ["Ca", "4b", 0.5, 0.5, 0.5], ["Hf", "4c", 0.25, 0.25, 0.25], ["Sn", "4d", 0.75, 0.75, 0.75], ["O", "24g", 0.5012, 0.25, 0.25]], "relaxed_in": "r²SCAN", "starting_structure": "a calculated one from the Alexandria database"}, "values": {"electron_mass_mₑ": 0.38, "electron_density_of_states_mass_mₑ": 0.37, "effective_density_of_conduction_states_at_300_K_per_cm3": 5.6e+18, "conduction_bottom_at": "Γ", "distance_to_the_next_conduction_band_eV": 0.51, "hole_mass_mₑ": 2.0, "hole_density_of_states_mass_mₑ": 5.7, "effective_density_of_valence_states_at_300_K_per_cm3": 3.4e+20, "valence_top_at": "Γ", "distance_to_the_next_valence_band_eV": 0.0}, "ground_state": {"method": "r²SCAN", "program": "dft", "energy_above_hull_meV_per_atom": 96, "magnetic_order": "none"}, "notes_on_the_results": {"notes": ["Three bands meet at the valence top, to within 5 meV."]}, "run_times": {"this_property": ["r²SCAN single point with band energies, 4 runs (10 atoms, 4×4×4 k-mesh): from 7 s (bands at 14 k-points) to 22 s (bands at 139 k-points) on 4 vCPUs (AMD EPYC), summing to 58 s.", "r²SCAN single point with band energies, 2 runs (10 atoms, 4×4×4 k-mesh, bands at 320 k-points): 11 to 20 s each on 16 vCPUs (AMD EPYC).", "BoltzTraP2, band interpolation and Boltzmann transport (10 atoms, 4 bands, 253 irreducible k-points): 12 s on 4 vCPUs (AMD EPYC).", "Together these used 13 vCPU-minutes."]}}